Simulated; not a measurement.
{"formula": "Ca4AuIn3", "space_group": "P4/mmm", "property": "Bader charges", "method": {"name": "r²SCAN, with Bader's analysis of the density", "program": "our DFT code", "known_error": "In our tests on over 100 crystals, our DFT code's and VASP's mean charges of an element differed by 0.01 e in the median, and by about 0.3 e at most, in perchlorates, where our DFT code's match a calculation with all the electrons."}, "notes": ["Sites are numbered by element in the order of the structure's list, and are given only where an element's atoms differ by 0.05 e or more.", "A Bader charge is not an oxidation state: in a salt it's usually smaller, and in an alloy it also counts how the atoms share the space.", "Our own script averages the atoms' charges, and gives any maximum of the density on a bond between two like atoms of a non-metal or metalloid to those atoms.", "Electrons between the atoms, as in an electride, count as an atom's unless the density has a maximum there.", "The values leave out spin–orbit coupling."], "structure": {"cell": {"a": 3.72, "c": 15.599}, "sites": [["Ca", "2g", 0, 0, 0.1116], ["Ca", "2g", 0, 0, 0.3727], ["Au", "1c", 0.5, 0.5, 0], ["In", "1d", 0.5, 0.5, 0.5], ["In", "2h", 0.5, 0.5, 0.244]], "relaxed_in": "r²SCAN", "starting_structure": "a calculated one from the Alexandria database"}, "values": {"mean_charges_e": {"Ca": 1.33, "Au": -1.55, "In": -1.25}, "charges_of_unlike_sites_e": {"Ca1": 1.36, "Ca2": 1.3}, "mean_basin_volumes_Å3": {"Ca": 15.1, "Au": 36.1, "In": 39.8}}, "ground_state": {"method": "r²SCAN", "program": "our DFT code", "energy_above_hull_meV_per_atom": 23, "magnetic_order": "none"}, "run_times": {"this_property": ["Our DFT code, r²SCAN single point with Bader charges (8 atoms, 392 k-points): 15 s on 4 vCPUs (AMD EPYC)."]}}